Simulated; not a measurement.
{"formula": "Ca2Ga3Al4Ge", "space_group": "P-4m2", "property": "plasma frequency and Fermi velocity", "method": {"name": "r²SCAN", "program": "The DFT code and BoltzTraP2 26.3.1", "known_error": "In our tests on 28 metals, its plasma frequencies missed the measured ones by 13% in the median and were mostly too high, most of all in the magnets Fe and FeSn, at 1.7 and 2.6 times the measured."}, "notes": ["BoltzTraP2 interpolated the bands from 4356 irreducible k-points. The sums over the Fermi surface are at 300 K, without spin–orbit coupling. The plasma frequency is Drude's, unscreened. All electrons are taken to have one mean free path λ, which isn't calculated. Correlations that make electrons heavier are left out."], "structure": {"cell": {"a": 4.386, "c": 10.568}, "sites": [["Ca", "2g", 0, 0.5, 0.2453], ["Ga", "1a", 0, 0, 0], ["Ga", "2g", 0, 0.5, 0.6362], ["Al", "1c", 0.5, 0.5, 0.5], ["Al", "1d", 0, 0, 0.5], ["Al", "2g", 0, 0.5, 0.8705], ["Ge", "1b", 0.5, 0.5, 0]], "relaxed_in": "r²SCAN", "starting_structure": "a calculated one from the Alexandria database"}, "values": {"plasma_frequency_eV": 5.09, "rms_fermi_velocity_1e5_m_per_s": 9.58, "resistivity_times_mean_free_path_1e-16_ohm_m2": 20.4, "lowest_plasma_frequency_eV": 1.86, "highest_plasma_frequency_eV": 6.09, "resistivity_times_mean_free_path_along_best_axis_1e-16_ohm_m2": 14.9, "resistivity_times_mean_free_path_along_worst_axis_1e-16_ohm_m2": 81.4}, "ground_state": {"method": "r²SCAN", "program": "dft", "energy_above_hull_meV_per_atom": 94, "magnetic_order": "none"}, "notes_on_the_results": {"notes": ["The plasma frequency is 6.09 eV in the ab plane and 1.86 along c, with a root mean square of 5.09. On their own k-mesh, these sums have 0.22 states per eV and atom at the Fermi level.", "The resistivity times λ is 14.9 × 10⁻¹⁶ Ω m² in the ab plane and 81.4 along c, with a harmonic mean of 20.4."]}, "run_times": {"this_property": ["r²SCAN single point with band energies (10 atoms, 256 k-points, bands at 50 k-points): 20 s on 4 vCPUs (AMD EPYC).", "r²SCAN single point with band energies, 11 runs (10 atoms, 256 k-points): from 11 s (bands at 252 k-points) to 50 s (bands at 2,178 k-points) on 16 vCPUs (AMD EPYC), summing to 4.3 min.", "BoltzTraP2, band interpolation and Boltzmann transport, 5 runs (10 atoms, 5 bands): from 5 s (50 irreducible k-points) to 21 s (1,650 irreducible k-points) on 4 vCPUs (Intel Xeon), summing to 53 s.", "BoltzTraP2, band interpolation and Boltzmann transport (10 atoms, 5 bands, 4,356 irreducible k-points): 87 s on 32 vCPUs (AMD EPYC).", "Together these used 2.0 vCPU-hours."]}}